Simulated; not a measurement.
{"formula": "CrPd5Sb", "space_group": "P4/mmm", "property": "magnetic ground state among collinear orders", "method": {"name": "r²SCAN", "program": "dft", "known_error": "On metals of V to Ni other than oxides and halides in our tests, it told rightly whether a magnet has a net moment or is an antiferromagnet in 82 of 96, made strong magnets' net moments 14% too large on average, and gave moments to 13 of 22 that have no magnetic order. Its competing phases and elements may have used any of our builds. Put on one zero, their energies agreed within 0.13 meV per atom in nine of ten, but about one magnetic run in fifty ended in another state."}, "notes": ["The moments are spins alone, and a site's is that within a sphere whose radius is about 0.4 of its atom's shortest bond.", "The values with spin–orbit coupling rest on a further run, with no atom moved and the spins started along c. All the others leave it out.", "r²SCAN puts the magnetic metals Cr, Fe and Co too low in energy beside many of their compounds, so one that has been made can seem unstable, most of all where that element is among its competing phases.", "Plain r²SCAN's moments in the antiferromagnetic metals that we tested were about right where the measured ones are large, but 1 to 2 μB too high where those are about 2 μB or less. Plain r²SCAN also gives moments, small or large, to many metals that have no magnetic order."], "caution": "Some of these results are doubtful; see the notes after them.", "values": {"magnetic_order": "antiferromagnetic", "kind_of_order_is_decided_in_this_method": true, "net_moment_μB_per_formula_unit": 0.0, "site_moments_μB": {"Cr": [3.53, -3.53]}, "with_spin_orbit": {"sizes_of_spin_moments_μB": {"Cr": 3.53}}, "without_it_on_the_same_k_points": {"sizes_of_spin_moments_μB": {"Cr": 3.53}}, "list_of_orders": [{"order": "the ground state's order (spins opposed in all of the Cr–Cr pairs at 3.97 Å and all at 7.37 Å)", "energy_meV_per_magnetic_atom": -64}, {"order": "spins opposed in all of the Cr–Cr pairs at 3.97 Å and none at 7.37 Å", "energy_meV_per_magnetic_atom": -37}, {"order": "parallel spins", "energy_meV_per_magnetic_atom": 0}, {"order": "spins opposed in half of the Cr–Cr pairs at 3.97 Å and none at 7.37 Å", "energy_meV_per_magnetic_atom": 31}]}, "structure": {"cell": {"a": 3.974, "c": 7.371}, "sites": [["Cr", "1a", 0, 0, 0], ["Pd", "1c", 0.5, 0.5, 0], ["Pd", "4i", 0, 0.5, 0.2632], ["Sb", "1d", 0.5, 0.5, 0.5]], "relaxed_in": "r²SCAN", "starting_structure": "a calculated one from the Alexandria database"}, "ground_state": {"method": "r²SCAN", "program": "dft", "energy_above_hull_meV_per_atom": 25}, "notes_on_the_results": {"notes": ["By their coarse meshes of k-points, the list's energies can be several meV off.", "Spins are opposed in all of the Cr–Cr pairs at 3.97 Å and in none at 5.62 Å. The spins form alternating (111) layers, 2.6 Å apart.", "This is the lowest state found from six collinear starts. The list's distances and energies, per Cr, are from rougher runs with fewer k-points, on the structure relaxed from parallel spins. With the full k-points, and relaxed only where that promised a gain, this state lies 72 meV per Cr below parallel spins. Relaxing this order promised next to no gain, so its structure is the one to which the parallel start relaxed. The list leaves out further states, from +35 up."]}}